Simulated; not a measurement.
{"formula": "Ca3LaFe4O12", "space_group": "Pm", "property": "Bader charges", "method": {"name": "r²SCAN+U (U = 2.5 eV on Fe), with Bader's analysis of the density", "program": "our DFT code", "known_error": "In our tests on over 100 crystals, our DFT code's and VASP's mean charges of an element differed by 0.01 e in the median, and by about 0.3 e at most, in perchlorates, where our DFT code's match a calculation with all the electrons."}, "notes": ["Sites are numbered by element in the order of the structure's list, and are given only where an element's atoms differ by 0.05 e or more.", "A Bader charge is not an oxidation state: in a salt it's usually smaller, and in an alloy it also counts how the atoms share the space.", "Our own script averages the atoms' charges, and gives any maximum of the density on a bond between two like atoms of a non-metal or metalloid to those atoms.", "Electrons between the atoms, as in an electride, count as an atom's unless the density has a maximum there.", "The remaining notes are on the crystal's structure and ground state.", "r²SCAN+U can choose the wrong magnetic order, or give one to a crystal that really has none."], "caution": "The crystal's structure or ground state is in some doubt; see the notes after the results.", "values": {"mean_charges_e": {"Ca": 1.62, "La": 2.16, "Fe": 1.95, "O": -1.23}, "charges_of_unlike_sites_e": {"O1": -1.26, "O2": -1.22, "O3": -1.2, "O4": -1.27, "O5": -1.24, "O6": -1.23, "O7": -1.23, "O8": -1.23}, "mean_basin_volumes_Å3": {"Ca": 11.4, "La": 16.6, "Fe": 6.8, "O": 12.0}}, "structure": {"cell": {"a": 5.378, "b": 7.658, "c": 5.4, "beta": 90.1}, "sites": [["Ca", "1a", 0, 0, 0], ["Ca", "1a", 0.4845, 0, 0.4948], ["Ca", "1b", 0.506, 0.5, 0.4247], ["La", "1b", 0.9928, 0.5, 0.9355], ["Fe", "2c", 0.4959, 0.2434, 0.9608], ["Fe", "2c", 0.9943, 0.2437, 0.4616], ["O", "1a", 0.5665, 0, 0.9382], ["O", "1a", 0.915, 0, 0.4478], ["O", "1b", 0.0652, 0.5, 0.461], ["O", "1b", 0.4414, 0.5, 0.9752], ["O", "2c", 0.2041, 0.2148, 0.743], ["O", "2c", 0.2707, 0.2122, 0.2457], ["O", "2c", 0.7179, 0.2914, 0.674], ["O", "2c", 0.7793, 0.281, 0.1831]], "relaxed_in": "r²SCAN+U (U = 2.5 eV on Fe)", "starting_structure": "a guess, made by putting other elements into another crystal's structure, and relaxing or resizing it with learned potentials"}, "ground_state": {"method": "r²SCAN+U", "program": "our DFT code", "energy_above_hull_meV_per_atom": 1, "magnetic_order": "antiferromagnetic", "kind_of_order_is_decided_in_this_method": false}, "notes_on_the_results": {"notes": ["The remaining notes are on the crystal's structure and ground state.", "The magnetic order is undecided, since the lowest states are too close to rank with confidence.", "The crystal comes out as a metal with its U, which suits insulators: a U favours moments, and an order of charges or orbitals that would open a gap can be missed."]}, "run_times": {"this_property": ["Our DFT code, r²SCAN+U single point with Bader charges (40 atoms, 256 k-points, spin-polarised): 8.2 min on 16 vCPUs (Intel Xeon)."]}}